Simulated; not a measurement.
{"formula": "CoAl3", "space_group": "C2/m", "property": "plasma frequency and Fermi velocity", "method": {"name": "r²SCAN", "program": "The DFT code and BoltzTraP2 26.3.1", "known_error": "In our tests on 28 metals, its plasma frequencies missed the measured ones by 13% in the median and were mostly too high, most of all in the magnets Fe and FeSn, at 1.7 and 2.6 times the measured."}, "notes": ["BoltzTraP2 interpolated the bands from 783 irreducible k-points. The sums over the Fermi surface are at 300 K, without spin–orbit coupling. The plasma frequency is Drude's, unscreened. All electrons are taken to have one mean free path λ, which isn't calculated. Correlations that make electrons heavier are left out.", "The remaining notes are on the crystal's structure and ground state.", "r²SCAN puts the magnetic metals Cr, Fe and Co too low in energy beside many of their compounds, so one that has been made can seem unstable, most of all where that element is among its competing phases."], "structure": {"cell": {"a": 16.84, "b": 4.053, "c": 7.431, "beta": 115.94}, "sites": [["Co", "4i", 0.012, 0, 0.3219], ["Co", "4i", 0.2835, 0, 0.7773], ["Al", "2a", 0, 0, 0], ["Al", "2d", 0, 0.5, 0.5], ["Al", "4i", 0.1285, 0, 0.6616], ["Al", "4i", 0.2, 0, 0.3986], ["Al", "4i", 0.2439, 0, 0.0982], ["Al", "4i", 0.4088, 0, 0.1017], ["Al", "4i", 0.414, 0, 0.7288]], "relaxed_in": "r²SCAN", "starting_structure": "a calculated one from the Alexandria database"}, "values": {"plasma_frequency_eV": 3.17, "rms_fermi_velocity_1e5_m_per_s": 4.75, "resistivity_times_mean_free_path_1e-16_ohm_m2": 24.8, "lowest_plasma_frequency_eV": 1.79, "highest_plasma_frequency_eV": 4.32, "resistivity_times_mean_free_path_along_best_axis_1e-16_ohm_m2": 14.1, "resistivity_times_mean_free_path_along_worst_axis_1e-16_ohm_m2": 64.0}, "ground_state": {"method": "r²SCAN", "program": "dft", "energy_above_hull_meV_per_atom": 1, "magnetic_order": "none"}, "notes_on_the_results": {"notes": ["The plasma frequency is 4.32 eV along b, 2.89 at 5° from c and 1.79 at 5° from the normal to the bc plane, with a root mean square of 3.17. On their own k-mesh, these sums have 0.24 states per eV and atom at the Fermi level.", "The resistivity times λ is 14.1 × 10⁻¹⁶ Ω m² along b, 29.3 at 4° from c and 64.0 at 4° from the normal to the bc plane, with a harmonic mean of 24.8."]}, "run_times": {"this_property": ["r²SCAN single point with band energies, 5 runs (16 atoms, 192 k-points): from 11 s (bands at 112 k-points) to 23 s (bands at 320 k-points) on 16 vCPUs (AMD EPYC), summing to 89 s.", "BoltzTraP2, band interpolation and Boltzmann transport, 3 runs (16 atoms, 7 bands): from 4 s (112 irreducible k-points) to 6 s (783 irreducible k-points) on 4 vCPUs (AMD EPYC), summing to 15 s.", "Together these used 25 vCPU-minutes."]}}